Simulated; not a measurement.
{"formula": "CaB4O7", "space_group": "P2_1/c", "property": "cell", "units": {"volume": "Å³ per atom", "a": "Å", "b": "Å", "c": "Å", "β": "degrees"}, "notes": ["A calculated cell leaves out zero-point and thermal expansion, unless its method names them.", "The starting structure is a measured one from the Crystallography Open Database, with 96 atoms in the primitive cell.", "A method without structure_from relaxed the crystal itself. Its time sums all of its runs on this crystal, with any search of magnetic orders. A method with structure_from starts from that ground state, whose runs its time leaves out, and so does one with relaxed_again_from, which then relaxes the crystal by its own method. Runs on elements and free atoms, which many crystals share, are mostly left out too. Machines differ, so like runs' times can differ severalfold. K-points are counted before symmetry."], "calculated": {"learned potentials": [{"method": "MACE-MPA-0 (a learned potential that was trained on PBE), at its own relaxed structure and not DFT's", "program": "UPET 0.3.1; MACE 0.3.16; ASE 3.30", "calculation": "a look by learned potentials", "values": {"volume": 10.31}, "vCPU_hours": 1.5, "longest_run": "The learned potentials MACE-MPA-0, PET-MAD, PET-OMat and PET-OMATPES, relaxation in each (96 atoms): 4.2 min on 4 vCPUs (AMD EPYC)", "time_is_shared_with": ["PET-MAD", "PET-OMATPES", "PET-OMat"]}, {"method": "PET-MAD (a learned potential that was trained on r²SCAN), at its own relaxed structure and not DFT's", "program": "UPET 0.3.1; MACE 0.3.16; ASE 3.30", "calculation": "a look by learned potentials", "values": {"volume": 9.91}, "vCPU_hours": 1.5, "longest_run": "The learned potentials MACE-MPA-0, PET-MAD, PET-OMat and PET-OMATPES, relaxation in each (96 atoms): 4.2 min on 4 vCPUs (AMD EPYC)", "time_is_shared_with": ["PET-OMATPES", "PET-OMat", "MACE-MPA-0"]}, {"method": "PET-OMat (a learned potential that was trained on PBE), at its own relaxed structure and not DFT's", "program": "UPET 0.3.1; MACE 0.3.16; ASE 3.30", "calculation": "a look by learned potentials", "values": {"volume": 10.32}, "vCPU_hours": 1.5, "longest_run": "The learned potentials MACE-MPA-0, PET-MAD, PET-OMat and PET-OMATPES, relaxation in each (96 atoms): 4.2 min on 4 vCPUs (AMD EPYC)", "time_is_shared_with": ["PET-MAD", "PET-OMATPES", "MACE-MPA-0"]}, {"method": "PET-OMATPES (a learned potential that was trained on r²SCAN), at its own relaxed structure and not DFT's", "program": "UPET 0.3.1; MACE 0.3.16; ASE 3.30", "calculation": "a look by learned potentials", "values": {"volume": 9.88}, "vCPU_hours": 1.5, "longest_run": "The learned potentials MACE-MPA-0, PET-MAD, PET-OMat and PET-OMATPES, relaxation in each (96 atoms): 4.2 min on 4 vCPUs (AMD EPYC)", "time_is_shared_with": ["PET-MAD", "PET-OMat", "MACE-MPA-0"]}], "the local density approximation": [{"method": "LDA", "program": "our DFT code", "values": {"volume": 9.46, "a": 7.686, "b": 9.77, "c": 14.222, "β": 121.72}, "vCPU_hours": 1.6, "longest_run": "Our DFT code, LDA relaxation (96 atoms, 12 k-points, 7 steps): 2.5 min on 16 vCPUs (Intel Xeon)"}], "GGAs": [{"method": "AM05", "program": "VASP 6.6.1", "values": {"volume": 10.07, "a": 7.885, "b": 9.873, "c": 14.459, "β": 120.79}}, {"method": "BLYP", "program": "our DFT code", "values": {"volume": 10.58, "a": 8.022, "b": 9.99, "c": 14.695, "β": 120.37}, "vCPU_hours": 0.84, "longest_run": "Our DFT code, BLYP single point with band energies (96 atoms, 12 k-points, bands at 49 k-points): 66 s on 16 vCPUs (Intel Xeon)"}, {"method": "PBE", "program": "VASP 6.6.1", "values": {"volume": 10.29, "a": 7.939, "b": 9.933, "c": 14.564, "β": 120.67}}, {"method": "PBE", "program": "our DFT code", "values": {"volume": 10.3, "a": 7.944, "b": 9.938, "c": 14.569, "β": 120.69}, "vCPU_hours": 0.75, "longest_run": "Our DFT code, PBE single point with band energies (96 atoms, 12 k-points, bands at 55 k-points): 46 s on 16 vCPUs (AMD EPYC)"}, {"method": "PBEsol", "program": "our DFT code", "values": {"volume": 9.9, "a": 7.822, "b": 9.863, "c": 14.399, "β": 121.19}, "vCPU_hours": 0.75, "longest_run": "Our DFT code, PBEsol single point with band energies (96 atoms, 12 k-points, bands at 55 k-points): 43 s on 16 vCPUs (AMD EPYC)"}, {"method": "PBEsol", "program": "VASP 6.6.1", "values": {"volume": 9.9, "a": 7.829, "b": 9.863, "c": 14.395, "β": 121.22}}, {"method": "revPBE", "program": "our DFT code", "values": {"volume": 10.66, "a": 8.056, "b": 9.997, "c": 14.711, "β": 120.28}, "vCPU_hours": 1.2, "longest_run": "Our DFT code, revPBE single point with band energies (96 atoms, 12 k-points, bands at 49 k-points): 1.9 min on 16 vCPUs (Intel Xeon)"}, {"method": "RPBE", "program": "our DFT code", "values": {"volume": 10.75, "a": 8.084, "b": 10.015, "c": 14.749, "β": 120.17}, "vCPU_hours": 1.1, "longest_run": "Our DFT code, RPBE single point with band energies (96 atoms, 12 k-points, bands at 39 k-points): 1.8 min on 16 vCPUs (Intel Xeon)"}], "GGAs with dispersion forces": [{"method": "BEEF-vdW", "program": "VASP 6.6.1", "values": {"volume": 10.32, "a": 7.941, "b": 9.957, "c": 14.596, "β": 120.85}}, {"method": "optB86b-vdW", "program": "VASP 6.6.1", "values": {"volume": 9.86, "a": 7.788, "b": 9.898, "c": 14.425, "β": 121.68}}, {"method": "optB88-vdW", "program": "VASP 6.6.1", "values": {"volume": 9.9, "a": 7.798, "b": 9.907, "c": 14.446, "β": 121.59}}, {"method": "PBE+D3", "program": "our DFT code", "values": {"volume": 9.97, "a": 7.822, "b": 9.914, "c": 14.454, "β": 121.35}, "vCPU_hours": 0.97, "longest_run": "Our DFT code, PBE+D3 single point with band energies (96 atoms, 12 k-points, bands at 55 k-points): 95 s on 16 vCPUs (Intel Xeon)"}, {"method": "rev-vdW-DF2", "program": "VASP 6.6.1", "values": {"volume": 9.89, "a": 7.799, "b": 9.897, "c": 14.431, "β": 121.55}}, {"method": "revPBE+D3", "program": "our DFT code", "values": {"volume": 9.98, "a": 7.811, "b": 9.952, "c": 14.468, "β": 121.61}, "vCPU_hours": 2.3, "longest_run": "Our DFT code, revPBE+D3 single point with band energies (96 atoms, 12 k-points, bands at 55 k-points): 6.9 min on 16 vCPUs (Intel Xeon)"}, {"method": "rVV10", "program": "VASP 6.6.1", "values": {"volume": 10.01, "a": 7.823, "b": 9.943, "c": 14.502, "β": 121.59}}, {"method": "vdW-DF-cx", "program": "VASP 6.6.1", "values": {"volume": 9.86, "a": 7.795, "b": 9.895, "c": 14.414, "β": 121.63}}, {"method": "vdW-DF2", "program": "VASP 6.6.1", "values": {"volume": 10.36, "a": 7.924, "b": 10.012, "c": 14.651, "β": 121.17}}, {"method": "vdW-DF3-opt2", "program": "VASP 6.6.1", "values": {"volume": 9.82, "a": 7.78, "b": 9.887, "c": 14.406, "β": 121.67}}], "meta-GGAs": [{"method": "LAK", "program": "VASP 6.6.1", "values": {"volume": 9.94, "a": 7.812, "b": 9.906, "c": 14.439, "β": 121.4}}, {"method": "MS2", "program": "VASP 6.6.1", "values": {"volume": 9.9, "a": 7.831, "b": 9.873, "c": 14.39, "β": 121.34}}, {"method": "revTPSS", "program": "VASP 6.6.1", "values": {"volume": 10.08, "a": 7.892, "b": 9.909, "c": 14.458, "β": 121.16}}, {"method": "r²SCAN", "program": "our DFT code", "values": {"volume": 9.88, "a": 7.812, "b": 9.88, "c": 14.395, "β": 121.37}, "vCPU_hours": 0.69, "longest_run": "Our DFT code, r²SCAN single point with band energies (96 atoms, 12 k-points, bands at 55 k-points): 53 s on 16 vCPUs (AMD EPYC)"}, {"method": "r²SCAN", "program": "VASP 6.6.1", "values": {"volume": 9.88, "a": 7.812, "b": 9.876, "c": 14.391, "β": 121.35}}, {"method": "r²SCAN", "program": "ABINIT 10.8.3", "values": {"volume": 9.89, "a": 7.813, "b": 9.883, "c": 14.396, "β": 121.37}}, {"method": "r²SCAN+D3", "program": "our DFT code", "values": {"volume": 9.74, "a": 7.758, "b": 9.87, "c": 14.349, "β": 121.64}, "vCPU_hours": 1.0, "longest_run": "Our DFT code, r²SCAN+D3 single point with band energies (96 atoms, 12 k-points, bands at 55 k-points): 61 s on 16 vCPUs (AMD EPYC)"}, {"method": "r²SCAN+D4", "program": "our DFT code", "values": {"volume": 9.8, "a": 7.782, "b": 9.874, "c": 14.373, "β": 121.55}, "vCPU_hours": 0.95, "longest_run": "Our DFT code, r²SCAN+D4 single point with band energies (96 atoms, 12 k-points, bands at 55 k-points): 95 s on 16 vCPUs (AMD EPYC)"}, {"method": "r²SCAN+rVV10", "program": "our DFT code", "values": {"volume": 9.7, "a": 7.747, "b": 9.866, "c": 14.34, "β": 121.79}, "vCPU_hours": 1.3, "longest_run": "Our DFT code, r²SCAN+rVV10 single point with band energies (96 atoms, 12 k-points, bands at 55 k-points): 2.0 min on 16 vCPUs (AMD EPYC)"}, {"method": "SCAN", "program": "VASP 6.6.1", "values": {"volume": 9.78, "a": 7.79, "b": 9.855, "c": 14.336, "β": 121.48}}], "hybrid functionals": [{"method": "B3LYP", "program": "our DFT code", "values": {"volume": 10.25, "a": 7.934, "b": 9.913, "c": 14.543, "β": 120.62}, "vCPU_hours": 2.9, "longest_run": "Our DFT code, B3LYP relaxation (96 atoms, 4 k-points, 7 steps): 2.8 min on 32 vCPUs (Intel Xeon)"}, {"method": "HSE06", "program": "our DFT code", "values": {"volume": 10.02, "a": 7.869, "b": 9.866, "c": 14.434, "β": 120.9}, "vCPU_hours": 2.5, "longest_run": "Our DFT code, HSE06 relaxation (96 atoms, 4 k-points, 6 steps): 2.3 min on 32 vCPUs (Intel Xeon)"}, {"method": "HSE06", "program": "VASP 6.6.1", "values": {"volume": 10.0, "a": 7.865, "b": 9.855, "c": 14.427, "β": 120.88}}, {"method": "HSE06+D3", "program": "our DFT code", "values": {"volume": 9.71, "a": 7.75, "b": 9.846, "c": 14.329, "β": 121.51}, "vCPU_hours": 3.4, "longest_run": "Our DFT code, HSE06+D3 relaxation (96 atoms, 4 k-points, 6 steps): 2.5 min on 32 vCPUs (Intel Xeon)"}, {"method": "HSEsol", "program": "our DFT code", "values": {"volume": 9.73, "a": 7.781, "b": 9.813, "c": 14.315, "β": 121.27}, "vCPU_hours": 11, "longest_run": "Our DFT code, HSEsol relaxation (96 atoms, 4 k-points, 7 steps): 15 min on 32 vCPUs (Intel Xeon)"}, {"method": "PBE0", "program": "our DFT code", "values": {"volume": 10.01, "a": 7.866, "b": 9.866, "c": 14.43, "β": 120.93}, "vCPU_hours": 2.7, "longest_run": "Our DFT code, PBE0 relaxation (96 atoms, 4 k-points, 6 steps): 2.5 min on 32 vCPUs (Intel Xeon)"}, {"method": "r²SCAN0", "program": "our DFT code", "values": {"volume": 9.75, "a": 7.782, "b": 9.837, "c": 14.326, "β": 121.41}, "vCPU_hours": 2.5, "longest_run": "Our DFT code, r²SCAN0 relaxation (96 atoms, 4 k-points, 6 steps): 1.8 min on 32 vCPUs (Intel Xeon)"}, {"method": "r²SCANh", "program": "our DFT code", "values": {"volume": 9.82, "a": 7.794, "b": 9.864, "c": 14.367, "β": 121.4}, "vCPU_hours": 2.3, "longest_run": "Our DFT code, r²SCANh relaxation (96 atoms, 4 k-points, 5 steps): 83 s on 32 vCPUs (Intel Xeon)"}]}, "without_a_value": [{"methods": ["r²SCAN-L in VASP"], "why": "Our set-up doesn't run it."}, {"methods": ["OFR2 in VASP"], "why": "Our set-up doesn't run it."}]}